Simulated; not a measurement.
{"formula": "TiNi4Ga3", "space_group": "P4/mmm", "property": "optical response and colour of a metal", "method": {"name": "r²SCAN", "program": "dft", "known_error": "In our tests on 21 metals, its reflectance near 633 nm missed the measured one by 4 percentage points in the median, but by 19 to 28 in copper, TiN and AuAl₂, and in an earlier test by 38 in VN."}, "notes": ["The spectrum is that of independent particles, without local fields or spin–orbit coupling. The free electrons' damping isn't calculated, but taken as 0.1 eV. The transitions between bands are smeared by 0.1 eV, and their lifetimes, which would smooth peaks and dips, are left out.", "A reflectance is a flat surface's at normal incidence, and the colour is that of its mirror reflection in daylight. They and ε are means over polarisations. The film is free-standing and has that mean ε, and the sunlight is AM1.5G. The sphere is far smaller than the wavelength, and a value for a range is a mean over photon energy.", "The lowest plasmon is taken as the first energy at which ε₁ rises through zero with an ε₂ under 2, or under 5 if that zero is sharp. The strongest peak of energy loss can lie far higher. Over 8 eV ε₁ often grazes zero, so the plasmon can be many eV wide, and another zero could have counted. Its energy hasn't been tested against measurement."], "structure": {"cell": {"a": 4.112, "c": 5.777}, "sites": [["Ti", "1a", 0, 0, 0], ["Ni", "4i", 0, 0.5, 0.2527], ["Ga", "1b", 0, 0, 0.5], ["Ga", "1c", 0.5, 0.5, 0], ["Ga", "1d", 0.5, 0.5, 0.5]], "relaxed_in": "r²SCAN", "starting_structure": "a calculated one from the Alexandria database"}, "values": {"unscreened_plasma_energy_of_free_electrons_eV": 4.77, "least_unscreened_plasma_energy_over_polarisations_eV": 4.58, "polarisation_of_plasmon_and_onset": "none, as they are those of the mean ε", "lowest_plasmon_eV": 16.33, "interband_onset_eV": null, "reflectance_percent": {"450 nm": 54, "550 nm": 52, "633 nm": 47, "650 nm": 47}, "permittivity_at_633_nm": {"ε1": 9.2, "ε2": 18}, "interband_ε2": {"0.5 eV": 42, "0.75 eV": 30, "1 eV": 19, "1.25 eV": 19, "1.5 eV": 14, "2 eV": 19, "3 eV": 14, "5 eV": 8.8}, "colour_CIELAB": {"L*": 77, "a*": -3, "b*": -2, "C*": 3}, "sunlight_absorbed_by_an_opaque_piece_percent": 46, "daylight_through_a_10_nm_film_percent": 21, "width_of_hyperbolic_range_eV": 0.0, "absorption_of_a_small_sphere_in_water_um2_per_um3": {"400 to 700 nm": 13, "700 to 1350 nm": 7.1}, "mean_interband_ε2_from_800_to_2500_nm": 24}, "ground_state": {"method": "r²SCAN", "program": "dft", "energy_above_hull_meV_per_atom": 35, "magnetic_order": "none"}, "notes_on_the_results": {"notes": ["The free electrons' plasma energy is 4.77 eV (4.9 across c and 4.6 along c). The mean ε₁ first rises through zero at 1.44 eV, but with an ε₂ of 16 that is too damped to count as a plasmon. The lowest zero that is sharp, or has little loss, is the plasmon at 16.33 eV.", "Up to 8 eV, the mean ε₂ of the transitions between bands has a local peak of 22 at 2.3 eV. It is already over 1 at 0.3 eV, the lowest energy that is looked at, so no onset is given. A clear window, in which it stays under 1 just above the plasmon, is looked for only where the plasmon lies under 5 eV.", "The absorption of a small sphere of it in water has no strong, clear peak between 0.5 and 5 eV, but rises to 54 μm² per μm³ by 5 eV. The sphere's plasmon needs ε₁ near −3.5 and a small ε₂.", "From 5.50 eV to 6.24 eV, ε₁ is negative for one polarisation and positive for another, and that is the widest of several such stretches. But to count as hyperbolic it has to be larger in size than ε₂ in both, and no such range is 0.05 eV wide. Within that stretch it comes nearest at 5.96 eV, where ε is −2.1 + 9.5i across c and 1.9 + 8.8i along c."]}, "run_times": {"this_property": ["r²SCAN single point with independent-particle optics (8 atoms, 640 k-points, 320-point k-mesh for the optics, 120 bands, k·p interpolation between the k-points): 64 s on 4 vCPUs (AMD EPYC)."]}}